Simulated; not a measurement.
{"formula": "TlICl", "space_group": "I4/mmm", "property": "electric field gradients and quadrupole couplings", "method": {"name": "r²SCAN+rVV10", "program": "dft", "known_error": "In our tests on 74 crystals, 83 quadrupole couplings of various elements lay typically 10% from the measured ones, and within 25% four times in five, though small ones can be far off."}, "notes": ["The gradients are for atoms at rest. Vzz is the tensor's principal value of largest size. A coupling is the size of eQVzz/h, for the isotope's tabulated quadrupole moment Q (Stone, IAEA, INDC(NDS)-0833, 2021).", "Spin–orbit coupling is left out, which can move the gradients at and beside Tl and I. In our tests it moved some heavy elements' by next to nothing, and Bi's in Bi₂Se₃ by over half.", "We haven't compared a gradient at Tl with measurement, so the known error doesn't cover it.", "The remaining notes are on the crystal's structure and ground state.", "The gap of a halide in r²SCAN+rVV10 is typically 25 to 35% too narrow, by our tests.", "With spin–orbit coupling a gap in r²SCAN+rVV10 is usually too narrow, so it needn't be nearer the real one than the gap without."], "values": {"sites": {"Tl": {"Vzz_1e21_V_per_m2": -2.18, "asymmetry": 0.0}, "I": {"Vzz_1e21_V_per_m2": 126, "asymmetry": 0.0, "isotope": "127I", "quadrupole_coupling_size_MHz": 2095, "highest_NQR_line_MHz": 629}, "Cl": {"Vzz_1e21_V_per_m2": 4.42, "asymmetry": 0.0, "Vzz_axis": "along c (along its bonds to I and Tl)", "isotope": "35Cl", "quadrupole_coupling_size_MHz": 8.74, "highest_NQR_line_MHz": 4.37}}}, "structure": {"cell": {"a": 4.382, "c": 22.303}, "sites": [["Tl", "4e", 0, 0, 0.1652], ["I", "4e", 0, 0, 0.4383], ["Cl", "4e", 0, 0, 0.3014]], "relaxed_in": "r²SCAN+rVV10", "starting_structure": "a calculated one, made by putting other elements into a structure from the Materials Project or the Crystallography Open Database and relaxing it with the learned potential PET-OMat"}, "ground_state": {"method": "r²SCAN+rVV10", "program": "dft", "energy_above_hull_meV_per_atom": 14, "magnetic_order": "none"}, "notes_on_the_results": {"notes": ["By Löwdin's projections, Cl's p orbital along the axis of Vzz holds 1.77 electrons, and the two across it 1.83 each on average. These counts move charge from anions to cations, so they compare only between sites with like neighbours, and to about 0.03 electron. In our tests an imbalance of under 0.2 electron followed the gradient poorly."]}, "run_times": {"this_property": ["r²SCAN+rVV10 single point with electric field gradients (6 atoms, 243 k-points): 22 s on 4 vCPUs (Intel Xeon).", "r²SCAN+rVV10 single point (6 atoms, 243 k-points): 15 s on 4 vCPUs (Intel Xeon).", "Together these used 2.5 vCPU-minutes."]}}